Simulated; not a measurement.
{"formula": "In4AsP3", "space_group": "Amm2", "property": "Seebeck coefficient against doping and temperature", "of": {"carriers": "holes"}, "method": {"name": "Boltzmann equation at a constant relaxation time, on r²SCAN's bands with spin–orbit coupling and without rVV10", "program": "The DFT code and BoltzTraP2 26.3.1", "known_error": "In our tests on 18 doped crystals with gaps under 1 eV in r²SCAN, it missed 76 measured coefficients by 24 μV/K in the median, and nine in ten by under 100."}, "notes": ["BoltzTraP2 interpolated the bands from 271 k-points that symmetry leaves distinct, and misses further points near the edges by about 1 meV.", "Each mass is that of one parabolic band with as many holes and the same conductivity or Seebeck coefficient. Those are of the holes alone, and count the undoped crystal's own among them.", "The values without an axis are for grains of all orientations side by side.", "While one sign of carrier conducts, the coefficient depends on how the relaxation time changes with energy, and not on its length. The second set of values has scattering in proportion to the density of states, which in doped crystals missed measurements by more, nearly always falling short, and sometimes had the wrong sign.", "Doping only moves the Fermi level in the static crystal's bands, which is crude at 10²¹ per cm³. Phonon drag and polarons are left out, and whether the crystal can be so doped or so heated isn't calculated."], "caution": "Some of these results are doubtful; see the notes after them.", "values": {"net_doping_per_cm3": [1e+18, 1e+19, 1e+20, 1e+21], "seebeck_coefficient_microvolt_per_K": {"300 K": [461, 273, 128, 45], "600 K": [594, 398, 219, 83], "900 K": [525, 466, 277, 114]}, "seebeck_coefficient_with_scattering_by_density_of_states_microvolt_per_K": {"300 K": [347, 172, 64, 25], "600 K": [472, 294, 135, 47], "900 K": [-409, 302, 192, 69]}, "seebeck_coefficient_by_axis_microvolt_per_K": {"a": {"300 K": [440, 256, 120, 44], "600 K": [580, 385, 210, 81], "900 K": [532, 456, 269, 112]}, "b": {"300 K": [491, 298, 138, 47], "600 K": [612, 415, 230, 87], "900 K": [519, 478, 287, 119]}, "c": {"300 K": [470, 280, 129, 45], "600 K": [597, 401, 220, 82], "900 K": [523, 466, 277, 113]}}, "conductivity_over_relaxation_time_1e18_per_ohm_m_s": {"300 K": [0.056, 0.54, 4.9, 48], "600 K": [0.05, 0.5, 4.9, 47], "900 K": [0.055, 0.48, 4.8, 45]}, "conductivity_over_relaxation_time_by_axis_1e18_per_ohm_m_s": {"a": {"300 K": [0.078, 0.73, 6.0, 51], "600 K": [0.061, 0.6, 5.7, 50], "900 K": [0.062, 0.55, 5.4, 48]}, "b": {"300 K": [0.037, 0.38, 4.0, 45], "600 K": [0.041, 0.41, 4.2, 44], "900 K": [0.048, 0.42, 4.2, 43]}, "c": {"300 K": [0.052, 0.51, 4.8, 47], "600 K": [0.049, 0.48, 4.8, 46], "900 K": [0.054, 0.47, 4.7, 44]}}, "undoped_seebeck_coefficient_microvolt_per_K": {"600 K": -465, "900 K": -290}, "undoped_seebeck_coefficient_with_scattering_by_density_of_states_microvolt_per_K": {"600 K": -611, "900 K": -394}, "undoped_seebeck_coefficient_by_axis_microvolt_per_K": {"a": {"600 K": -428, "900 K": -270}, "b": {"600 K": -499, "900 K": -308}, "c": {"600 K": -471, "900 K": -293}}, "undoped_conductivity_over_relaxation_time_1e18_per_ohm_m_s": {"600 K": 0.0022, "900 K": 0.048}, "undoped_conductivity_over_relaxation_time_by_axis_1e18_per_ohm_m_s": {"a": {"600 K": 0.0023, "900 K": 0.05}, "b": {"600 K": 0.0022, "900 K": 0.047}, "c": {"600 K": 0.0022, "900 K": 0.048}}, "undoped_carriers_of_each_sign_per_cm3": {"600 K": 5600000000000000.0, "900 K": 1.4e+17}, "fermi_level_below_the_valence_band_top_eV": {"300 K": [-0.06, 0.0, 0.09, 0.31], "600 K": [-0.2, -0.08, 0.06, 0.3], "900 K": [-0.37, -0.19, 0.0, 0.28]}, "conductivity_mass_in_electron_masses": {"300 K": [0.51, 0.52, 0.57, 0.59], "600 K": [0.56, 0.56, 0.58, 0.6], "900 K": [0.59, 0.59, 0.59, 0.62]}, "seebeck_mass_in_electron_masses": {"300 K": [0.77, 0.82, 1.1, 1.5], "600 K": [1.1, 1.1, 1.2, 1.5], "900 K": [1.3, 1.3, 1.3, 1.4]}, "highest_power_factor_over_relaxation_time_1e10_W_per_m_K2_s": {"300 K": 11, "600 K": 34, "900 K": 60}, "doping_at_that_power_factor_per_cm3": {"300 K": 6e+20, "600 K": 6e+20, "900 K": 7e+20}, "seebeck_coefficient_at_that_power_factor_microvolt_per_K": {"300 K": 63, "600 K": 109, "900 K": 134}, "with_a_coefficient_of_at_least_100_microvolt_per_K": {"highest_power_factor_over_relaxation_time_1e10_W_per_m_K2_s": {"300 K": 9.2}, "doping_at_that_power_factor_per_cm3": {"300 K": 2e+20}, "seebeck_coefficient_at_that_power_factor_microvolt_per_K": {"300 K": 101}}, "gap_of_these_bands_eV": 0.75}, "structure": {"cell": {"a": 4.195, "b": 8.392, "c": 11.87}, "sites": [["In", "2a", 0, 0, 0], ["In", "2a", 0, 0, 0.4955], ["In", "4e", 0.5, 0.2456, 0.2438], ["As", "2b", 0.5, 0, 0.8704], ["P", "2b", 0.5, 0, 0.371], ["P", "4d", 0, 0.2493, 0.6208]], "relaxed_in": "r²SCAN+rVV10", "starting_structure": "a calculated one from the Materials Project"}, "ground_state": {"method": "r²SCAN+rVV10", "program": "dft", "energy_above_hull_meV_per_atom": 4, "magnetic_order": "none"}, "notes_on_the_results": {"notes": ["The undoped crystal's own electrons and holes change the coefficient by 10 μV/K or more up to 10¹⁸ per cm³ at 900 K, and the second set's often at heavier doping and lower temperature too. Those values hang on the gap, and on giving electrons and holes the same relaxation time. r²SCAN usually makes a gap too narrow. HSE06 gives these bands a gap of 1.06 eV.", "The bands have a gap of 0.75 eV, against a gap of 0.80 eV without spin–orbit coupling.", "Within 0.3 eV of their top, the valence bands have maxima at Γ (one valley), at Γ (one valley, with one spin, 0.03 eV lower) and at Γ (one valley, 0.19 eV lower). Where the coupling parts the spins, a valley that is named for a point may lie beside it.", "The undoped values hang on the gap, and the coefficient above all on the assumption that electrons and holes have the same relaxation time. At 600 K they hold only for a perfect crystal, since a real one's defects can outnumber so few carriers. At 300 K the gap is too wide for the sums to give them.", "The highest power factor is sought among the dopings of 10¹⁷ to 10²¹ per cm³ that give the coefficient the carriers' own sign, and leave the Fermi level within 0.5 eV of the gap. At 300 K its coefficient is under 100 μV/K in size, so the carriers' own conduction of heat would leave a poor thermoelectric.", "The remaining notes are on the crystal's structure and ground state.", "At its size, the gap in r²SCAN+rVV10 is typically 20 to 40% too narrow, by our tests, and can be under half the real one."]}, "run_times": {"this_property": ["r²SCAN single point, 2 runs (8 atoms): 9 s (54 k-points) and 14 s (225 k-points) on 4 vCPUs (AMD EPYC).", "r²SCAN single point with band energies (8 atoms, 120 k-points, bands at 124 k-points): 11 s on 16 vCPUs (AMD EPYC).", "r²SCAN single point with band energies (8 atoms, 120 k-points, bands at 4 k-points): 10 s on 4 vCPUs (AMD EPYC).", "r²SCAN+SOC single point with band energies, 4 runs (8 atoms, 96 k-points): from 16 s (bands at 21 k-points) to 38 s (bands at 123 k-points) on 16 vCPUs (AMD EPYC), summing to 99 s.", "BoltzTraP2, band interpolation and Boltzmann transport (8 atoms, 20 bands, 271 irreducible k-points): 26 s on 4 vCPUs (AMD EPYC).", "BoltzTraP2, band interpolation and search for valleys (8 atoms, 20 bands, 271 irreducible k-points): 24 s on 4 vCPUs (AMD EPYC).", "Together these used 35 vCPU-minutes."]}}